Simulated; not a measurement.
{"fragment": "cyclo[CCHCHCHCHCH]", "formula": "C6H5", "face": "Ir(211)", "about": "Part of a network of reactions for the thermal atomic layer deposition of Ir on itself. The slab was cut from the crystal at rev-vdW-DF2's lattice (a = 3.859 Å), and is 8.5 Å thick, with its lowest 50% of atoms held. It has (111) terraces three atoms wide, between (100) steps. In rev-vdW-DF2's tests of this slab with Cl, CO and an adatom, a finer k-mesh than the energies' moved an energy of adsorption by up to 0.008 eV (0.4%), a wider cell (where the site was the same) by 0.009 eV (0.5%), and more held layers by 0.02 eV (1.2%), where the percentages are of those energies' mean size.", "method": "Plane-wave PAW DFT. rev-vdW-DF2 made the structures and vibrations, from starts that learned potentials proposed, and r²SCAN+rVV10, optB88-vdW and RPBE are single points on those structures. optB88-vdW is close kin to rev-vdW-DF2, so their agreement shows little, and RPBE has no dispersion, so it binds large fragments too weakly. A star marks what is adsorbed. Each fragment is alone in its cell on a clean face, where a film that grows is crowded and rough. Energies are electronic, with no zero-point energy unless they say so. The slab is Ir72, with its lowest 36 atoms held, in a cell of 1.09 nm² by 27.5 Å, with a dipole correction. Its k-mesh is 2×2 shifted for structures and 3×3 shifted for energies, which are extrapolated from a Gaussian smearing of 0.2 eV. Each energy had a search for lower electronic states. rev-vdW-DF2's also tested for a magnet, and the other methods have spin only where it found one. Free molecules and solids were relaxed in rev-vdW-DF2 too, in cells and meshes of their own, and each method has one cutoff for them and the slab. Atoms count as bonded within 1.22 times the sum of their covalent radii plus 0.1 Å, and hollows of different stacking aren't told apart. Wavenumbers are with the slab held still, so by the reduced mass the stretch of a bond to one of its atoms is too low, by up to about half where that atom is much the lighter.", "search": "The learned potential PET-MAD relaxed 112 starts, which were made by docking it at random sites. It then tried 96 changes to the lowest. Another learned potential relaxed 144 more starts. DFT relaxed 5 of the proposed structures.", "known_errors": ["Against 9 binding energies of H, O and small molecules on Ru, Rh and Ir, derived from measurements, the mean absolute error was 0.33 eV (29% of the mean size) in rev-vdW-DF2, 0.49 (43%) in r²SCAN+rVV10, 0.33 (29%) in optB88-vdW and 0.29 (25%) in RPBE. In rev-vdW-DF2, all of them were too strong. RPBE's error is mostly that of NH₃ and two alkanes, which it binds too weakly or not at all. In rev-vdW-DF2, 7 differences between them of over 0.2 eV (0.61 on average) were 25% off, and 100% had the right sign. So rev-vdW-DF2 missed our pass mark (0.2 eV and 25%, with differences under 50% off and 85% right in sign). Trends between faces are barely tested. No measured case had a halogen, a precursor or a large ligand, or was on Mo or a compound.", "A random 75 early fragments were searched again, about three times as hard and from another seed. In rev-vdW-DF2 that found a state over 0.1 eV lower (3% of a mean formation energy) in 6 of them, by at most 0.8 eV. The larger ones among them had had about 50 to 65 starts on PET-MAD, where later ones have 112."], "first_starts_that_became_something_else_on_PET-MAD": {"cyclo[CCHCCHCHCH]* + H*": 5, "cyclo[CCHCHCCHCH]* + H*": 3, "cyclo[CCCHCHCHCH]* + H*": 2, "[C]1[CH][CH]2[CH][CH][CH]12*": 1}, "formation_energy_eV": {"reaction": "6 CH4(g) → cyclo[CCHCHCHCHCH]* + 9.5 H2(g)", "rev-vdW-DF2": 4.57, "r²SCAN+rVV10": 4.96, "optB88-vdW": 4.8, "RPBE": 7.02, "range": "2.45 eV, 46% of their mean size (0.39 eV without RPBE)", "signs": "agree"}, "in_rev-vdW-DF2": {"bonded": "C to 1 Ir (×5); C to 2 Ir", "bonds_to_the_slab_Å": {"C1–Ir(s)": [2.01], "C2–Ir(s)": [2.28], "C4–Ir(s)": [2.1], "C6–Ir(s)": [2.45, 2.48], "C8–Ir(s)": [2.1], "C10–Ir(s)": [2.28]}, "own_bonds_Å": {"C1–C2": 1.44, "C2–C4": 1.47, "C4–C6": 1.45, "C6–C8": 1.45, "C1–C10": 1.44, "C8–C10": 1.47}, "bader_charge_e": -0.28, "bader_charges_e": {"C1": -0.16, "C2": -0.08, "C4": -0.09, "C6": -0.1, "C8": -0.09, "C10": -0.08}, "work_function_eV": {"clean": 5.53, "with_it": 4.58}, "d_band_centre_of_the_bonded_atoms_when_clean_eV": -2.1, "largest_move_of_a_slab_atom_Å": 0.13, "wavenumbers_cm-1": "88 179 222 294 319 351 478 531 553 603 631 788 804 829 861 879 888 941 960 979 1087 1115 1188 1297 1320 1324 1348 1389 2972 2975 3036 3038 3092", "poses_and_their_eV_above_it_on_the_structures_mesh": [["C to 1 Ir (×5); C to 2 Ir", 0.0], ["C to 2 Ir; C to 1 Ir (×5)", 0.36], ["C to 2 Ir; C to 1 Ir (×5)", 0.49], ["C to 2 Ir; C to 1 Ir", 0.67], ["C to 2 Ir; C to 1 Ir", 0.7]], "structure_Å": "C1 0.00 0.00 0.71; C2 0.57 -1.28 1.05; H3 1.64 -1.31 1.27; C4 -0.24 -2.31 1.72; H5 0.28 -2.98 2.42; C6 -1.64 -2.02 1.98; H7 -2.17 -2.68 2.67; C8 -2.21 -0.71 1.72; H9 -2.96 -0.34 2.42; C10 -1.38 0.29 1.04; H11 -1.62 1.34 1.27; Ir(s) 0.93 1.15 -0.64; Ir(s) 0.57 -1.51 -1.22; Ir(s) -0.94 -3.37 0.05; Ir(s) -3.12 -1.59 0.04; Ir(s) -1.60 0.27 -1.23"}, "run_times": ["a search for a fragment's poses with the learned potential PET-MAD (83 atoms): 599 s on 16 vCPUs (AMD EPYC).", "relaxations with a learned potential, and not DFT (83 atoms): 20 s on one shared H100.", "rev-vdW-DF2 relaxation of a slab, 6 runs (72 to 83 atoms): 37 to 666 s each on 16 vCPUs (AMD EPYC, Intel Xeon).", "rev-vdW-DF2 single point on a slab, with a search for lower electronic states, 3 runs (72 to 83 atoms): 43 to 546 s each on 16 vCPUs (AMD EPYC).", "r²SCAN+rVV10 single point on a slab, with a search for lower electronic states, 2 runs (72 to 83 atoms): 288 to 302 s each on 16 vCPUs (AMD EPYC, Intel Xeon).", "optB88-vdW single point on a slab, with a search for lower electronic states, 2 runs (72 to 83 atoms): 62 to 76 s each on 16 vCPUs (AMD EPYC).", "RPBE single point on a slab, with a search for lower electronic states, 2 runs (72 to 83 atoms): 53 to 62 s each on 16 vCPUs (AMD EPYC).", "rev-vdW-DF2 force constants of an adsorbate by finite differences in the DFT code, 2 runs (83 atoms): 551 to 799 s each on 16 vCPUs (AMD EPYC)."]}